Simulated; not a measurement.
{"formula": "BiTaO4", "space_group": "P-1", "property": "vacancy", "of": {"defect": "O vacancy", "site": ["O", "2i", 0.4893, 0.1058, 0.1783], "charge": 0}, "method": {"name": "r²SCAN supercell, relaxed in a fixed cell", "program": "dft", "known_error": "In 25 pure metals the vacancy's energy was 0.3 eV from the measured one on average and up to 1.1 eV off, and O's in twelve oxides 0.8 eV and up to 1.9; no alloy or metallic compound was checked, and of magnetic compounds only two oxides, whose O vacancies were 0.3 and 0.9 eV too high."}, "notes": ["It is in a supercell of 96 atoms that repeats every 10.9 Å.", "In the compound the chemical potential of O is at most its element's, and wherever it is lower, the vacancy costs less by as much.", "Only the neutral defect was calculated, though in a crystal with a gap a charged one may cost less.", "An element's sites are numbered in the order in which the structure lists them.", "The values leave out spin–orbit coupling.", "The remaining notes are on the crystal's structure and ground state.", "A real form can lie above another if it is made at high pressure or temperature. DFT can also misrank two forms, as r²SCAN puts rutile above anatase, and hcp Co above bcc.", "With spin–orbit coupling a gap in r²SCAN is usually too narrow, so it needn't be nearer the real one than the gap without."], "caution": "The crystal's structure or ground state is in some doubt; see the notes after the results.", "structure": {"cell": {"a": 5.59, "b": 7.694, "c": 7.805, "alpha": 102.68, "beta": 90.16, "gamma": 93.5}, "sites": [["Bi", "2i", 0.2136, 0.1664, 0.384], ["Bi", "2i", 0.2678, 0.1187, 0.8789], ["Ta", "2i", 0.2585, 0.675, 0.3097], ["Ta", "2i", 0.2752, 0.6568, 0.8083], ["O", "2i", 0.0449, 0.8479, 0.8551], ["O", "2i", 0.0629, 0.8928, 0.3271], ["O", "2i", 0.0575, 0.4556, 0.781], ["O", "2i", 0.2075, 0.6705, 0.5493], ["O", "2i", 0.3408, 0.6838, 0.0531], ["O", "2i", 0.4253, 0.4522, 0.2705], ["O", "2i", 0.4559, 0.1662, 0.6359], ["O", "2i", 0.4893, 0.1058, 0.1783]], "relaxed_in": "r²SCAN", "starting_structure": "a calculated one from the Materials Project"}, "values": {"formation_energy_with_its_atom_put_in_its_element_eV": 4.25, "the_same_with_no_atom_moved_eV": 4.72, "element_as": "O₂ molecules", "change_of_net_moment_muB": 0.0}, "ground_state": {"method": "r²SCAN", "program": "dft", "energy_above_hull_meV_per_atom": 9, "magnetic_order": "none"}, "notes_on_the_results": {"notes": ["Of the sites that DFT relaxed, the cheapest is O8.", "Relaxing moves the nearest atoms: 1 Ta by 0.18 Å outwards; 2 Bi by 0.31 Å inwards. The only distance that shortens by 0.4 Å or more, to under 3.6 Å, is Bi–Bi, from 4.03 to 3.44 Å.", "The crystal's gap in r²SCAN is 3.39 eV, and the vacancy leaves 2.0 electrons in it, about 1.1 eV above the valence band.", "A learned potential (PET-OMat) gave DFT its first guesses. It also pushed the atoms around this vacancy to look for other minima, and the lowest that it reached in that way led DFT to the same energy as another starting structure. From the undistorted crystal, DFT reached the same energy. Also relaxed: O2, 0.19 eV higher (its largest move is Bi's 0.30 Å and its highest filled level lies about 1.4 eV above the valence band); O7, 0.31 eV higher (its largest move is Bi's 0.53 Å and its highest filled level lies about 1.6 eV above the valence band); O1, 0.37 eV higher (its largest move is Bi's 0.29 Å and its highest filled level lies about 1.4 eV above the valence band); O5, 1.27 eV higher; O4, 1.59 eV higher; O6, 1.68 eV higher. A further site was relaxed only with that potential, which can't rule out O3.", "The remaining notes are on the crystal's structure and ground state.", "The crystal lies 9 meV per atom above another structure of this formula, a measured one (COD 1532721) in space group Pnna.", "Without spin–orbit coupling, a wide gap in r²SCAN of an oxide of Bi is typically within about 10% of the measured edge of absorption."]}, "run_times": {"this_property": ["The learned potential PET-OMat, relaxations of a supercell with a vacancy (95 atoms, 8 defect positions): 3.3 min on 16 vCPUs (AMD EPYC).", "r²SCAN relaxation in a fixed cell, 15 runs (4 k-points): from 36 s (96 atoms, 6 steps) to 2.9 min (95 atoms, 12 steps) on 16 vCPUs, summing to 17 min.", "r²SCAN single point, 37 runs: from 9 s (24 atoms, 48 k-points) to 58 s (95 atoms, 12 k-points) on 16 vCPUs (AMD EPYC), summing to 22 min.", "r²SCAN single point (24 atoms, 16 k-points): 11 s on 4 vCPUs (AMD EPYC).", "Together these used 11 vCPU-hours.", "Its runs, timed or not, include those on the perfect crystal, but not any shared ones behind its element's energy."]}}